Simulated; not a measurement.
{"formula": "Sr5CaAl2O8F2", "space_group": "Fmm2", "property": "point defect", "of": {"defect": "Cr on Al's site"}, "method": {"name": "HSE06 supercell at one k-point, with the atoms held where r²SCAN left them after a search in PBEsol, and corrected for its size", "program": "VASP 6.6.1, with our DFT code for the band gap and the permittivities, and pydefect 0.10.1 for the correction", "known_error": "Twelve levels of V to Ni in five semiconductors, none an oxide or halide, lay 0.2 eV too near the valence band on average and up to 0.75."}, "notes": ["Charges from +3 to −3 were calculated, in a supercell of 72 atoms whose images lie 9.5 Å apart. There, at one mean-value k-point, away from Γ, VASP relaxed 40 defect structures with PBEsol, and then, with r²SCAN, the best at each charge that the defect held. A relaxation stops, often at its first step in the second functional, once it is predicted to gain under 4 meV more in the first or 8 meV in the second, and that gain is counted. One that runs out of steps may have up to 50 meV left. The size correction (after Kumagai and Oba) uses a static permittivity of 16.1 to 17.1 by axis.", "Only the nearest neighbours are listed, so longer bonds may be left out.", "The remaining notes are on the crystal's structure and ground state.", "The gap in r²SCAN is typically 20 to 30% too narrow, by our tests."], "caution": "Some of these results are doubtful; see the notes after them.", "values": {"host_band_gap_eV": 5.99, "stable_charges": [3, 2, 1, 0, -1, -2], "transition_levels": [{"charges": "+3/+2", "above_valence_band_eV": 0.06, "below_conduction_band_eV": 5.93}, {"charges": "+2/+1", "above_valence_band_eV": 1.17, "below_conduction_band_eV": 4.82}, {"charges": "+1/0", "above_valence_band_eV": 2.93, "below_conduction_band_eV": 3.06}, {"charges": "0/-1", "above_valence_band_eV": 4.24, "below_conduction_band_eV": 1.75}, {"charges": "-1/-2", "above_valence_band_eV": 5.23, "below_conduction_band_eV": 0.76}]}, "structure": {"cell": {"a": 9.514, "b": 11.077, "c": 9.41}, "sites": [["Sr", "4a", 0, 0, 0], ["Sr", "8b", 0.25, 0.25, 0.0903], ["Sr", "8d", 0.1678, 0, 0.3359], ["Ca", "4a", 0, 0, 0.6623], ["Al", "8c", 0, 0.2497, 0.3366], ["O", "8c", 0, 0.1471, 0.4831], ["O", "8c", 0, 0.1466, 0.1934], ["O", "16e", 0.1418, 0.1473, 0.8327], ["F", "8d", 0.2441, 0, 0.5872]], "relaxed_in": "r²SCAN", "starting_structure": "a calculated one from the Materials Project"}, "ground_state": {"method": "r²SCAN", "program": "our DFT code", "energy_above_hull_meV_per_atom": 9, "magnetic_order": "none"}, "notes_on_the_results": {"notes": ["VASP then ran HSE06 on seven of the defect's structures and on the perfect cell, with the atoms held. Those are the states that were stable in r²SCAN or might become so, with any other spin that lay lowest in PBEsol but that neither of the two could hold, and the hybrid hasn't tested any other charge. The valence-band top is the perfect cell's highest level, moved by r²SCAN's step from its k-point to the true top, and the gap of 6.0 eV is HSE06's by our DFT code.", "As the Fermi level rises through the gap, the defect's charge goes from +3 to +2, then +1, then 0, then −1, then −2. (+3/+2) lies 0.06 eV above the valence-band top and 5.93 eV below the conduction-band bottom. (+2/+1) lies 1.17 eV above the valence-band top and 4.82 eV below the conduction-band bottom. (+1/0) lies 2.93 eV above the valence-band top and 3.06 eV below the conduction-band bottom. (0/−1) lies 4.24 eV above the valence-band top and 1.75 eV below the conduction-band bottom. (−1/−2) lies 5.23 eV above the valence-band top and 0.76 eV below the conduction-band bottom.", "Counting from the valence-band top, the study from r²SCAN's energies, in the same gap, has (+3/+2) at 0.56 eV; (+2/+1) at 1.57 eV; (+1/0) at 3.27 eV; (0/−1) at 4.41 eV; (−1/−2) at 5.13 eV.", "At a charge of +3, it has 4 O at 1.65 Å, where Al had 4 O at 1.77 Å. At a charge of +2, with one unpaired electron and 98% of the atoms' spin on one Cr, it has 4 O at 1.70 Å, where Al had 4 O at 1.77 Å. At a charge of +1, with two unpaired electrons and 95% of the atoms' spin on one Cr, it has 4 O at 1.77 Å, where Al had 4 O at 1.77 Å. At a charge of 0, with three unpaired electrons and 97% of the atoms' spin on one Cr, it has 4 O at 1.86 Å, where Al had 4 O at 1.77 Å. At a charge of −1, with four unpaired electrons and 96% of the atoms' spin on one Cr, it has 4 O at 1.94 to 1.97 Å, where Al had 4 O at 1.77 Å.", "At a charge of +3, HSE06 leaves a force of 1.1 eV/Å, net of any in the perfect cell, on an atom, so that state might gain up to some tenths of an eV by relaxing.", "At a charge of +3 at least one starting structure didn't settle, or rearranged the whole cell, and is left out. Where Cr has a partly filled d or f shell, its levels are less sure, since its structures and spins come from semilocal functionals, and a hybrid too can misplace such a shell. That near the valence-band top, and at so high a charge, (+3/+2) may not lie in the gap at all, given the error of the correction for the cell's size.", "In the study in r²SCAN, the last hole at a charge of +3 is bound hardly more deeply, if at all, than one that traps itself in the perfect crystal, which gains 0.77 eV with its self-interaction avoided. So it may belong or pass to the host, and that charge may not be stable. HSE06 often makes so wide a gap too narrow, by a few tenths of an eV or, in the widest, by over 2 eV, so levels may lie further from one edge or both than is given, and one just inside the true gap may be missed."]}, "run_times": {"this_property": ["Our DFT code, r²SCAN single point (18 atoms, 36 k-points): 14 s on 4 vCPUs (Intel Xeon).", "Our DFT code, HSE06 single point with band energies (18 atoms, 3×3×3 k-mesh, bands at 2 k-points): 69 s on 16 vCPUs (Intel Xeon).", "Our DFT code, r²SCAN single point with band energies (18 atoms, 75 k-points, bands at 4 k-points): 16 s on 4 vCPUs (Intel Xeon).", "Our DFT code, r²SCAN DFPT Γ-point phonons, permittivity and Born charges with their ground state (18 atoms, 36 k-points, further k-points of its own for the field's response): 35 s on 16 vCPUs (AMD EPYC).", "pydefect, finite-size charge corrections, 45 runs: 2 to 3 s each on 4 vCPUs, summing to 1.8 min.", "Its runs, timed or not, include those on the perfect crystal, and the semilocal search for the defect's structures."]}}